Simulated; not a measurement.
{"formula": "RbI", "space_group": "Fm-3m", "property": "the elastic constants, and the bulk, shear and Young's moduli, in a hybrid", "method": {"name": "small strains in a hybrid, starting from the crystal as relaxed in HSEsol", "program": "dft", "run_in": "HSEsol", "as_run": ["The DFT code strained the relaxed crystal in HSEsol. Its stresses are corrected for a coarse k-mesh by runs of r²SCAN."], "in_general": "The crystal is strained slightly along each independent direction, in the hybrid that relaxed it and its own magnetic order. Each cell's atoms are relaxed on a coarse k-mesh, and r²SCAN's change of stress on a fine one corrects for that, except in a magnetic or correlated insulator, or where a strain nearly closes r²SCAN's gap. The moduli are Hill's means at 0 K. The DFT code relaxes the crystal and each strained cell's atoms, and gives the stresses. Our own scripts combine them and fit the constants."}, "notes": ["The DFT code strained the relaxed crystal in HSEsol. Its stresses are corrected for a coarse k-mesh by runs of r²SCAN."], "caution": "Some of these results are doubtful; see the notes after them.", "values": {"bulk_modulus_in_GPa": 11, "shear_modulus_in_GPa": 5, "Young's_modulus_in_GPa": 14}, "structure": {"cell": {"a": 7.303}, "sites": [["Rb", "4a", 0, 0, 0], ["I", "4b", 0.5, 0.5, 0.5]], "relaxed_in": "HSEsol", "starting_structure": "a measured one from the Crystallography Open Database"}, "notes_on_the_results": {"notes": ["Elastic constants in GPa (atoms relaxed under strains of about 1%): C₁₁ = 27.7, C₁₂ = 3.0, C₄₄ = 3.0.", "A polycrystal, by Hill's mean: bulk modulus 11.2 GPa, shear modulus 5.5 GPa, Young's modulus 14.2 GPa, Poisson's ratio 0.29. The crystal is so anisotropic that the mean is only a rough guide, since Reuss's and Voigt's bounds put the shear modulus between 4.2 and 6.7 GPa.", "Held at the hybrid's lattice and not its own, and with its atoms relaxed, r²SCAN gives a bulk modulus of 13.4 GPa and a shear modulus of 5.9 GPa."]}, "run_times": {"this_calculation": ["r²SCAN relaxation in a fixed cell for the elastic constants, 3 runs (2 atoms, 6×6×6 k-mesh, 1 step): 4 to 8 s each on 4 vCPUs (AMD EPYC), summing to 19 s.", "HSEsol relaxation in a fixed cell for the elastic constants, 2 runs (2 atoms, 3×3×3 k-mesh, 1 step): 4 to 5 s each on 16 vCPUs (AMD EPYC).", "r²SCAN single point for the elastic constants, 4 runs (2 atoms): from 2 s (3×3×3 k-mesh) to 4 s (6×6×6 k-mesh) on 4 vCPUs (AMD EPYC), summing to 12 s.", "Together these used 4.5 vCPU-minutes."]}}